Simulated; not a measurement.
{"formula": "FeSe2", "space_group": "Pa-3", "property": "lattice thermal conductivity", "of": {"temperature_K": 300}, "method": {"name": "the phonons' Boltzmann equation with three-phonon, four-phonon and isotope scattering, and wave-like tunnelling between branches, on forces from r²SCAN", "program": "The DFT code, phono3py 4.13 and FourPhonon 1.3, with our own scripts for the force constants", "known_error": "In our test of r²SCAN near 300 K on 44 crystals that are bonded in three dimensions, it lay typically 13% above single crystals' measured values and 50% above polycrystals', and one in ten was off by a factor of 2."}, "notes": ["The conductivity is a mean over directions, for the perfect lattice as it is at 0 K, whether or not that survives to this temperature.", "The force constants were fitted to the forces in 62 randomly displaced supercells, with Born charges found by perturbation theory with r²SCAN.", "The strongest bonds set the cubic forces' share, which says little of a loosely held atom.", "The carriers' medians are weighted by the heat that each mode carries, and that of the free path needn't be the product of the other two. These medians follow whichever modes still carry the heat, so more scattering can raise them.", "Branches are counted from the lowest at each wavevector.", "The phonons' mesh has 729 wavevectors, and a listed mode's share of the heat is that of all its equivalent wavevectors together. The modes nearest Γ also stand for the longer waves that the mesh misses, so their shares, and those of the lowest frequencies, depend on the mesh.", "Tunnelling between branches is in the conductivity, and is left out of the shares of the heat and of the medians.", "The grains' walls are taken to scatter every phonon.", "Wavevectors q are in the reciprocal axes of the conventional cell.", "The remaining notes are on the crystal's structure and ground state.", "A real form can lie above another if it is made at high pressure or temperature. DFT can also misrank two forms, as r²SCAN puts rutile above anatase, and hcp Co above bcc."], "caution": "The crystal's structure or ground state is in some doubt; see the notes after the results.", "values": {"conductivity_W_per_m_K": 20, "isotopically_pure_conductivity_W_per_m_K": 24, "conductivity_in_100_nm_grains_W_per_m_K": 13, "frequency_below_which_heat_is_carried_in_100_nm_grains_cm-1": {"50%": 128, "90%": 214}, "percent_of_heat_by_the_lowest_three_branches_in_100_nm_grains": 50, "lattice_thermal_diffusivity_mm2_per_s": 8.3, "isochoric_heat_capacity_MJ_per_m3_K": 2.35, "heat_carriers": {"median_free_path_nm": 36, "median_speed_km_per_s": 3.0, "median_lifetime_ps": 12, "percent_of_heat_capacity_that_carries_half_the_heat": 4.2}, "frequency_below_which_heat_is_carried_cm-1": {"50%": 109, "90%": 205}, "percent_of_heat_by_frequency_cm-1": {"0 to 25": 4, "25 to 50": 9, "50 to 75": 15, "75 to 100": 15, "100 to 125": 15, "125 to 150": 9, "150 to 175": 9, "175 to 200": 10, "200 to 225": 7, "over 225": 5}, "percent_of_heat_by_branch": {"1": 23, "2": 20, "3": 18, "4": 5, "5": 5, "6": 2, "7 to 36": 27}, "modes_that_carry_the_most_heat": [{"branch": 3, "at": "q = (1/9, 1/9, 0)", "equivalent_wavevectors": 12, "frequency_cm-1": 54, "speed_km_per_s": 5.8, "lifetime_ps": 37, "percent_of_heat": 3.5}, {"branch": 1, "at": "q = (1/9, 1/9, 0)", "equivalent_wavevectors": 12, "frequency_cm-1": 32, "speed_km_per_s": 3.5, "lifetime_ps": 74, "percent_of_heat": 2.6}, {"branch": 3, "at": "q = (1/9, 0, 0)", "equivalent_wavevectors": 6, "frequency_cm-1": 41, "speed_km_per_s": 6.3, "lifetime_ps": 38, "percent_of_heat": 2.5}, {"branch": 2, "at": "q = (1/9, 0, 0)", "equivalent_wavevectors": 6, "frequency_cm-1": 23, "speed_km_per_s": 3.5, "lifetime_ps": 110, "percent_of_heat": 2.3}, {"branch": 1, "at": "q = (1/9, 0, 0)", "equivalent_wavevectors": 6, "frequency_cm-1": 23, "speed_km_per_s": 3.5, "lifetime_ps": 110, "percent_of_heat": 2.2}, {"branch": 3, "at": "q = (2/9, 1/9, 1/9)", "equivalent_wavevectors": 24, "frequency_cm-1": 91, "speed_km_per_s": 5.4, "lifetime_ps": 12, "percent_of_heat": 1.5}, {"branch": 2, "at": "q = (1/9, 1/9, 0)", "equivalent_wavevectors": 12, "frequency_cm-1": 39, "speed_km_per_s": 4.2, "lifetime_ps": 29, "percent_of_heat": 1.5}, {"branch": 3, "at": "q = (1/9, 1/9, 1/9)", "equivalent_wavevectors": 8, "frequency_cm-1": 64, "speed_km_per_s": 5.6, "lifetime_ps": 26, "percent_of_heat": 1.4}], "heat_capacity_weighted_anharmonic_linewidth_percent_of_frequency": 0.25, "cubic_forces_at_classical_thermal_displacements_percent_of_harmonic": 11, "four_phonon_percent_of_heat_carrying_phonons_scattering": 4, "tunnelling_percent_of_conductivity": 2}, "measured": ["Measured on FeSe2 (Pnnm): thermal conductivity 7.96 W/(m K) (polycrystal, 99.7% dense, 300 K, less the electrons' part, laser flash)."], "structure": {"cell": {"a": 5.771}, "sites": [["Fe", "4a", 0, 0, 0], ["Se", "8c", 0.3775, 0.3775, 0.3775]], "relaxed_in": "r²SCAN", "starting_structure": "a calculated one from the Materials Project"}, "ground_state": {"method": "r²SCAN", "program": "dft", "energy_above_hull_meV_per_atom": 52, "magnetic_order": "none"}, "notes_on_the_results": {"notes": ["The conductivity would be 6% higher without four-phonon scattering, and 3% lower in the relaxation-time approximation.", "Our own correction for the longest sound waves, which phono3py's mesh samples poorly, gives 7% of the conductivity.", "By the fitted force constants, the lowest optical mode at Γ is 147 cm⁻¹, with 82% of its kinetic energy on Se and 18% on Fe; and the lowest mode of the waves that double the cell, at X, is 95 cm⁻¹, moving the atoms mostly across the wavevector, with 77% of its kinetic energy on Se and 23% on Fe.", "A separate calculation of its harmonic spectrum, by frozen waves, found no imaginary mode at its own wavevectors.", "The remaining notes are on the crystal's structure and ground state.", "Another structure of this formula, a measured one (COD 9017436) in space group Pnnm, lies 31 meV per atom below the crystal.", "In r²SCAN, a gap as narrow as this crystal's is often half the real one, or less."]}, "run_times": {"this_property": ["Drawing of randomly displaced supercells: 1 s on 4 vCPUs (AMD EPYC).", "r²SCAN single point, 66 runs: from 18 s (36 atoms, 30 k-points) to 1.7 min (60 atoms, 72 k-points) on 16 vCPUs, summing to 58 min.", "r²SCAN DFPT permittivity and Born charges with their ground state (12 atoms, 250 k-points, further k-points of its own for the field's response): 43 s on 16 vCPUs (AMD EPYC).", "phono3py and FourPhonon, phonon Boltzmann transport with three-phonon scattering and randomly sampled four-phonon processes, after a fit of force constants to given forces (12 atoms, 729 three-phonon q-points): 1.7 min on 16 vCPUs (AMD EPYC).", "Together these used 16 vCPU-hours."]}}